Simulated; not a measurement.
{"step": "Ni(CH3C(CH2)CH3)(tmeda)Cl* → Ni(tmeda)Cl* + CH3C(CH2)CH3*", "abbreviations": {"tmeda": "tetramethylethylenediamine, C6H16N2"}, "face": "NiAl(110)", "about": "Part of a network of reactions for the thermal atomic layer deposition of NiAl on itself. The slab was cut from the crystal at rev-vdW-DF2's lattice (a = 2.881 Å), and is 6.2 Å thick, with its lowest 50% of atoms held and Al and Ni outermost. In rev-vdW-DF2 it had the lowest surface energy of 8 endings of 5 low-index faces that aren't polar, each in its smallest cell, at chemical potentials midway between those of the film's equilibria with its two neighbouring solids. In rev-vdW-DF2's tests of this slab with Cl, CO and an adatom, a finer k-mesh than the energies' moved an energy of adsorption by up to 0.02 eV (1.2%), a wider cell (where the site was the same) by 0.01 eV (1.1%), and more held layers by 0.04 eV (2.9%), where the percentages are of those energies' mean size.", "method": "Plane-wave PAW DFT in our DFT code. rev-vdW-DF2 made the structures and vibrations, from starts that learned potentials proposed, and r²SCAN+rVV10, optB88-vdW and RPBE are single points on those structures. optB88-vdW is close kin to rev-vdW-DF2, so their agreement shows little, and RPBE has no dispersion, so it binds large fragments too weakly. A star marks what is adsorbed. Each fragment is alone in its cell on a clean face, where a film that grows is crowded and rough. Energies are electronic, with no zero-point energy unless they say so. The slab is Al56Ni56, with its lowest 56 atoms held, in a cell of 1.64 nm² by 27.5 Å, with a dipole correction. Its k-mesh is 2×2 shifted for structures and 3×3 for energies, which are extrapolated from a Gaussian smearing of 0.2 eV. Each energy had a search for lower electronic states. rev-vdW-DF2's also tested for a magnet, and the other methods have spin only where it found one. Wavenumbers are with the slab held still, so by the reduced mass the stretch of a bond to one of its atoms is too low, by up to about half where that atom is much the lighter. Reactants and products are each at their lowest found, and apart, from runs that aren't among those timed here. Atoms count as bonded within 1.22 times the sum of their covalent radii plus 0.1 Å, and hollows of different stacking aren't told apart.", "search": "The learned potential PET-MAD began 32 scans, and refined the lowest, which it also tried at 24 other places. Another learned potential climbed from 32 copies of the lowest tops. DFT tried 4 of the lowest paths, and a lower one may exist. Moves between sites and conformers are taken to be faster than the step. One calculator jumped between all these structures, which is the likely cause of any warning on its trajectory's energy.", "known_errors": ["Against 15 barriers of small molecules on Ru, Rh, Ir and NiAl, derived from measurements (three are those of functionals that match molecular beams, one of them RPBE), the mean absolute error was 0.41 eV (46% of the mean size) in rev-vdW-DF2, 0.50 (55%) in r²SCAN+rVV10, 0.35 (39%) in optB88-vdW and 0.16 (18%) in RPBE. On average rev-vdW-DF2 put the 7 from the gas 0.56 eV (77%) too low, the 5 splittings on the surface 0.29 eV (31%) too low and the 3 recombinations 0.28 eV (22%) too high. In rev-vdW-DF2, 29 differences between them of over 0.2 eV (0.87 on average) were 58% off, and 86% had the right sign. So rev-vdW-DF2 missed our pass mark (0.2 eV and 25%, with differences under 50% off and 85% right in sign). RPBE met it. Trends between faces are barely tested. No measured case had a halogen, a precursor or a large ligand, or was on Mo or a silicide.", "In all 26 whole reactions that were checked against tabulated enthalpies (of metal halides, carbonyls and RuO₄), all four methods put the way from the gaseous precursor to the film too far uphill, by a mean 1.6 to 1.9 eV a molecule (47% to 57% of the mean size). Their spread doesn't show this error, and how it's shared among the steps is unknown.", "A random 162 steps were searched again on PET-MAD alone, about three times as hard and from another seed. In rev-vdW-DF2 its top was over 0.1 eV lower (about 14% of a typical barrier) in 24, and that much higher in 11. Only 10 of the lower ones were converged saddles that lead to the products, and those were at most 0.5 eV lower.", "As a test of the program alone, VASP made r²SCAN+rVV10 single points on the same structures for 1099 steps of smaller fragments without spin. Its barriers differed from our DFT code's by a mean 0.004 eV (0.6% of their mean size), and by at most 0.03."], "outcome": "The top is a saddle that was converged on DFT's forces, with a negative curvature along its mode. DFT relaxations from its two sides gave the structures before and after it. Those could stop at 0.05 eV/Å, so either may be a shelf and no true minimum.", "top_above_the_reactants_eV": {"r²SCAN+rVV10": 0.71, "RPBE": 0.86}, "reaction_energy_eV": {"rev-vdW-DF2": -1.1, "r²SCAN+rVV10": -0.77, "optB88-vdW": -1.04, "RPBE": -0.42, "range": "0.68 eV, 82% of their mean size (0.33 eV without RPBE)", "signs": "agree"}, "rates": {"about": "By transition-state theory, at kT/h over the highest in free energy of the top and the two sides, with no tunnelling, diffusion or count of equivalent paths. Where two fragments meet, a constant is per site, and is to be multiplied by both coverages. The adsorbate's atoms vibrate harmonically on a rigid slab, with imaginary modes and those under 50 cm⁻¹ raised to that, which understates the entropy of what is loosely bound.", "°C": [200, 300, 400], "forward": {"rev-vdW-DF2_zero_point_change_to_the_top_eV": -0.03, "rev-vdW-DF2_prefactor_over_the_top_at_300_°C_per_s": "3.7e+13", "log10_rate_constant_per_s": {"rev-vdW-DF2": [7.2, 8.3, 9.2], "r²SCAN+rVV10": [6.3, 7.6, 8.5], "optB88-vdW": [7.1, 8.3, 9.2], "RPBE": [4.7, 6.3, 7.4], "range": [2.5, 2.0, 1.8], "range_without_RPBE": [0.9, 0.7, 0.7]}}, "backward": {"rev-vdW-DF2_zero_point_change_to_the_top_eV": -0.01, "rev-vdW-DF2_prefactor_over_the_top_at_300_°C_per_s": "6.7e+12", "log10_rate_constant_per_s": {"rev-vdW-DF2": [-5.5, -2.3, -0.1], "r²SCAN+rVV10": [-2.9, -0.1, 1.8], "optB88-vdW": [-4.9, -1.8, 0.4], "RPBE": [-0.7, 1.7, 3.3], "range": [4.8, 4.0, 3.4], "range_without_RPBE": [2.6, 2.2, 1.9]}}}, "in_rev-vdW-DF2": {"apart": {"Ni(CH3C(CH2)CH3)(tmeda)Cl*": "Cl to 1 Al", "Ni(tmeda)Cl*": "Ni to 2 Al and 2 Ni; N to 1 Al; Cl to 1 Ni", "CH3C(CH2)CH3*": "no bond to the slab"}, "along_the_path": {"before": {"eV_against_the_top_on_the_structures_mesh": -0.37, "parting_Ni1–C2_Å": 1.99, "bonded": "Cl to 1 Al and 1 Ni"}, "top": {"eV_against_the_top_on_the_structures_mesh": 0.0, "parting_Ni1–C2_Å": 2.52, "bonded": "Cl to 1 Ni"}, "after": {"eV_against_the_top_on_the_structures_mesh": -1.58, "parting_Ni1–C2_Å": 6.06, "bonded": "Ni to 2 Al and 1 Ni; Cl to 1 Al and 1 Ni"}}, "at_the_top": {"bonds_to_the_slab_Å": {"Cl38–Ni(s)": [2.44]}, "own_bonds_Å": {"C2–C5": 1.35, "C5–C6": 1.5, "C5–C10": 1.5, "Ni1–N18": 2.12, "C14–N18": 1.48, "N18–C19": 1.48, "N18–C23": 1.48, "C23–C26": 1.51, "Ni1–N29": 2.04, "C26–N29": 1.49, "N29–C30": 1.48, "N29–C34": 1.48, "Ni1–Cl38": 2.21}, "bader_charge_e": 0.08, "bader_charges_e": {"Ni1": 0.57, "C2": -0.12, "C5": -0.01, "C6": 0.02, "C10": 0.02, "C14": 0.28, "N18": -0.93, "C19": 0.31, "C23": 0.31, "C26": 0.3, "N29": -0.93, "C30": 0.28, "C34": 0.3}, "work_function_eV": {"clean": 4.87, "with_it": 3.1}, "d_band_centre_of_the_bonded_atoms_when_clean_eV": -1.54, "moment_of_the_cell_μB": 1.0, "largest_move_of_a_slab_atom_Å": 0.14, "wavenumbers_cm-1": "53i 27 37 43 45 48 56 65 75 92 108 112 129 139 161 163 169 187 197 206 212 220 243 270 277 285 293 295 372 385 397 427 430 437 447 465 485 578 719 760 787 805 850 923 928 938 951 977 979 997 1000 1025 1039 1041 1055 1076 1079 1104 1141 1164 1192 1216 1227 1262 1263 1265 1331 1353 1358 1363 1372 1382 1387 1407 1411 1412 1418 1419 1422 1425 1430 1432 1440 1440 1442 1444 1449 1452 1464 1599 2879 2882 2887 2890 2896 2914 2918 2919 2956 2960 2961 2968 2986 2990 2994 2996 3019 3025 3026 3034 3039 3045 3072 3089", "structure_Å": "Ni1 0.00 0.00 3.29; C2 2.18 1.25 3.40; H3 1.76 2.26 3.50; H4 2.25 0.86 2.38; C5 2.90 0.70 4.41; C6 3.03 1.35 5.76; H7 2.53 2.33 5.80; H8 4.09 1.49 6.00; H9 2.62 0.70 6.55; C10 3.67 -0.57 4.23; H11 4.74 -0.39 4.43; H12 3.56 -0.99 3.23; H13 3.34 -1.34 4.96; C14 -2.16 -2.08 3.32; H15 -2.77 -1.41 2.71; H16 -2.83 -2.79 3.85; H17 -1.50 -2.64 2.64; N18 -1.35 -1.30 4.28; C19 -0.61 -2.23 5.15; H20 0.03 -1.66 5.84; H21 -1.31 -2.87 5.73; H22 0.02 -2.87 4.53; C23 -2.24 -0.42 5.07; H24 -1.79 -0.27 6.06; H25 -3.23 -0.90 5.23; C26 -2.41 0.90 4.35; H27 -3.05 1.59 4.94; H28 -2.88 0.76 3.37; N29 -1.07 1.52 4.12; C30 -1.26 2.72 3.27; H31 -1.88 3.47 3.79; H32 -0.28 3.17 3.03; H33 -1.74 2.43 2.33; C34 -0.48 1.96 5.41; H35 -1.21 2.58 5.97; H36 -0.18 1.10 6.02; H37 0.41 2.56 5.21; Cl38 1.04 -1.64 2.23; Ni(s) 0.60 -0.92 -0.06"}}, "notes": ["Whatever has over nine atoms other than H is in a wider cell than the rest. Each energy is taken against its own cell's clean slab.", "Past the top further bonds part, to give Ni(tmeda)* + CH3C(CH2)CH3* + Cl*, so the path doesn't end at the equation's products, and any backward rate follows only from detailed balance."], "run_times": ["a search for a fragment's poses with the learned potential PET-MAD (150 atoms): 2,849 s on 16 vCPUs (Intel Xeon).", "a search for a step's saddles with the learned potential PET-MAD (150 atoms): 4,264 s on 16 vCPUs (AMD EPYC).", "rev-vdW-DF2 search for a saddle and its ends in our DFT code, with the learned potential PET-MAD choosing the steps, 2 runs (150 atoms): 785 to 7,721 s each on 16 vCPUs (AMD EPYC, Intel Xeon).", "rev-vdW-DF2 relaxation of a slab in our DFT code (112 atoms): 39 s on 16 vCPUs (AMD EPYC).", "rev-vdW-DF2 single point on a slab in our DFT code, with a search for lower electronic states, 2 runs (112 atoms): 33 to 406 s each on 16 vCPUs (AMD EPYC).", "r²SCAN+rVV10 single point on a slab in our DFT code, with a search for lower electronic states (112 atoms): 213 s on 16 vCPUs (AMD EPYC).", "optB88-vdW single point on a slab in our DFT code, with a search for lower electronic states (112 atoms): 73 s on 16 vCPUs (AMD EPYC).", "RPBE single point on a slab in our DFT code, with a search for lower electronic states (112 atoms): 48 s on 16 vCPUs (AMD EPYC).", "searches for saddles and their ends with a learned potential, and not DFT (150 atoms): 45 s on one shared H100.", "rev-vdW-DF2 single point on a slab in our DFT code, with a search for lower electronic states (150 atoms): 650 s on 32 vCPUs (Intel Xeon).", "r²SCAN+rVV10 single point on a slab in our DFT code, with a search for lower electronic states (150 atoms): 376 s on 32 vCPUs (AMD EPYC).", "optB88-vdW single point on a slab in our DFT code, with a search for lower electronic states (150 atoms): 261 s on 32 vCPUs (Intel Xeon).", "RPBE single point on a slab in our DFT code, with a search for lower electronic states (150 atoms): 307 s on 32 vCPUs (Intel Xeon).", "rev-vdW-DF2 force constants of an adsorbate by finite differences in our DFT code, 7 runs (150 atoms): 1,615 to 4,773 s each on 16 vCPUs (AMD EPYC, Intel Xeon)."]}